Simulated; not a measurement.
{"step": "RuO3* → RuO2* + O*", "covered_by": "C*, 4 in the cell, or 3.9 a nm²", "face": "Ru(0001)", "about": "Part of a network of reactions for the thermal atomic layer deposition of Ru on itself. The slab was cut from the crystal at rev-vdW-DF2's lattice (a = 2.711, c = 4.276 Å), and is 6.4 Å thick, with its lowest 50% of atoms held. In rev-vdW-DF2's tests of this slab with Cl, CO and an adatom, a finer k-mesh than the energies' moved an energy of adsorption by up to 0.01 eV (0.5%), a wider cell (where the site was the same) by 0.01 eV (0.6%), and more held layers by 0.07 eV (3.3%), where the percentages are of those energies' mean size.", "method": "Plane-wave PAW DFT in our DFT code. rev-vdW-DF2 made the structures and vibrations, from starts that learned potentials proposed, and r²SCAN+rVV10, optB88-vdW and RPBE are single points on those structures. optB88-vdW is close kin to rev-vdW-DF2, so their agreement shows little. RPBE has no dispersion, so it binds large fragments too weakly, to the slab and to each other. A star marks what is adsorbed. Energies are electronic, with no zero-point energy unless they say so. PET-MAD ran with D3 dispersion. The slab is Ru64, with its lowest 32 atoms held, in a cell of 1.02 nm² by 22.5 Å, with a dipole correction. Its k-mesh is 2×2 shifted for structures and 3×3 shifted for energies, which are extrapolated from a Gaussian smearing of 0.2 eV. Each energy had a search for lower electronic states. rev-vdW-DF2's also tested for a magnet, and the other methods have spin only where it found one. In a bond or a structure the slab's atoms are marked (s) and the layer's (l), and z is from the slab's highest atom under the layer alone. Atoms count as bonded within 1.22 times the sum of their covalent radii plus 0.1 Å, and hollows of different stacking aren't told apart. Wavenumbers are with the slab held still, so by the reduced mass the stretch of a bond to one of its atoms is too low, by up to about half where that atom is much the lighter. The layer is held still too, so the stretch of a heavy atom's bond to one of its light atoms can be several times too low. The layer's copies are spectators, and whatever the equation names is added to them. Every structure has that same count, which stay whole on the slab but are arranged anew, and its energy is taken against the layer alone, as its own search arranged it, which needn't be the lowest way. What is added can squeeze the spectators into the rest of a small cell, which can cost more than on a wide face at this coverage. Only a metal atom that is added, bare or in a complex, may bond to spectators, and not if one of its ligands is their like. Any other bond to one counts as another species, and so as another step. Whether such a layer would form, or last at a process's temperature, isn't tested here. Each reactant and product is at its lowest found, in a cell of its own with the whole layer.", "the_layer_alone_in_rev-vdW-DF2": {"copies_by_their_bonds": {"C to 3 Ru": 4}}, "search": "The learned potential PET-MAD began 18 scans and 40 guesses with the bonds half made, tried tops in 64 further arrangements of the spectators, and refined the lowest. DFT tried 2 of its lowest paths, and a lower one may exist. Moves between sites, of the spectators too, are taken to be faster than the step.", "known_errors": ["Against 15 barriers of small molecules on Ru, Rh, Ir and NiAl, derived from measurements (three are those of functionals that match molecular beams, one of them RPBE), the mean absolute error was 0.41 eV (46% of the mean size) in rev-vdW-DF2, 0.50 (55%) in r²SCAN+rVV10, 0.35 (39%) in optB88-vdW and 0.16 (18%) in RPBE. On average rev-vdW-DF2 put the 7 from the gas 0.56 eV (77%) too low, the 5 splittings on the surface 0.29 eV (31%) too low and the 3 recombinations 0.28 eV (22%) too high. In rev-vdW-DF2, 29 differences between them of over 0.2 eV (0.87 on average) were 58% off, and 86% had the right sign. So rev-vdW-DF2 missed our pass mark (0.2 eV and 25%, with differences under 50% off and 85% right in sign). RPBE met it. Trends between faces are barely tested. No measured case had a halogen, a precursor or a large ligand, or was on Mo or a silicide.", "In all 26 whole reactions that were checked against tabulated enthalpies (of metal halides, carbonyls and RuO₄), all four methods put the way from the gaseous precursor to the film too far uphill, by a mean 1.6 to 1.9 eV a molecule (47% to 57% of the mean size). Their spread doesn't show this error, and how it's shared among the steps is unknown.", "That check is of clean faces. Among spectators only two values were checked, water's binding among O on Ru and CO's barrier to burning among O on Rh (with 0.44 of a layer, against the measured 0.5), and the mean absolute error was 0.18 eV (20% of the mean size) in rev-vdW-DF2, 0.33 (37%) in r²SCAN+rVV10, 0.18 (21%) in optB88-vdW and 0.27 (30%) in RPBE. These are too few for a pass.", "A lower arrangement may exist. A fragment that is no step's reactant has seldom had such a start.", "Of 161 random states and tops on covered faces, a search twice as long from another seed found one lower by over 0.1 eV for 29 (18%), by 1.12 eV at most, and only a higher one for 25. It found one for 1 of the 2 that had none.", "In 14 random cases with no spin in the narrower cells, VASP's r²SCAN+rVV10 gave the saddles' heights over their two ends within 0.008 eV of this program's on average (1.0% of their mean size), and 0.04 eV at worst."], "outcome": "The top is a saddle that was converged on DFT's forces, with a negative curvature along its mode. DFT relaxations from its two sides gave the structures before and after it. Those could stop at 0.05 eV/Å, so either may be a shelf and no true minimum.", "top_above_the_reactants_eV": {"covered": {"rev-vdW-DF2": 0.11, "r²SCAN+rVV10": 0.25, "optB88-vdW": 0.11, "RPBE": -0.06, "range": "0.31 eV, 234% of their mean size (0.14 eV without RPBE)"}, "clean": {"rev-vdW-DF2": 0.35, "r²SCAN+rVV10": 0.37, "optB88-vdW": 0.34, "RPBE": 0.48}}, "top_above_the_free_molecule_eV": {"covered": {"rev-vdW-DF2": -3.8, "r²SCAN+rVV10": -4.2, "optB88-vdW": -3.75, "RPBE": -2.49, "range": "1.71 eV, 48% of their mean size (0.45 eV without RPBE)", "signs": "agree"}, "clean": {"rev-vdW-DF2": -4.58, "r²SCAN+rVV10": -5.23, "optB88-vdW": -4.53, "RPBE": -3.08}}, "top_above_the_products_eV": {"covered": {"rev-vdW-DF2": 0.81, "r²SCAN+rVV10": 0.85, "optB88-vdW": 0.78, "RPBE": 0.74, "range": "0.11 eV, 14% of their mean size (0.07 eV without RPBE)"}, "clean": {"rev-vdW-DF2": 1.1, "r²SCAN+rVV10": 1.21, "optB88-vdW": 1.1, "RPBE": 0.88}}, "reaction_energy_eV": {"covered": {"rev-vdW-DF2": -0.7, "r²SCAN+rVV10": -0.59, "optB88-vdW": -0.67, "RPBE": -0.8, "range": "0.21 eV, 30% of their mean size (0.11 eV without RPBE)", "signs": "agree"}, "clean": {"rev-vdW-DF2": -0.76, "r²SCAN+rVV10": -0.84, "optB88-vdW": -0.76, "RPBE": -0.4}}, "rise_of_the_top_from_the_clean_face_eV": {"rev-vdW-DF2": 0.79, "r²SCAN+rVV10": 1.03, "optB88-vdW": 0.78, "RPBE": 0.59, "range": "0.44 eV, 55% of their mean size (0.25 eV without RPBE)", "signs": "agree"}, "rates": {"about": "By transition-state theory, at kT/h over the highest in free energy of the top and the two sides, with no tunnelling, diffusion or count of equivalent paths. Where two fragments meet, a constant is per site, and is to be multiplied by both coverages. The adsorbate's atoms vibrate harmonically on a rigid slab, with imaginary modes and those under 50 cm⁻¹ raised to that, which understates the entropy of what is loosely bound. They leave out the layer's own vibrations and the entropy of its arrangements.", "°C": [200, 300, 400], "forward": {"rev-vdW-DF2_zero_point_change_to_the_top_eV": -0.03, "rev-vdW-DF2_prefactor_over_the_top_at_300_°C_per_s": "1.4e+13", "log10_rate_constant_per_s": {"rev-vdW-DF2": [12.3, 12.5, 12.6], "r²SCAN+rVV10": [10.7, 11.2, 11.5], "optB88-vdW": [12.3, 12.5, 12.6], "RPBE": [13.0, 13.1, 13.1], "range": [2.3, 1.9, 1.6], "range_without_RPBE": [1.6, 1.3, 1.1]}}, "backward": {"rev-vdW-DF2_zero_point_change_to_the_top_eV": -0.02, "rev-vdW-DF2_prefactor_over_the_top_at_300_°C_per_s": "1.2e+13", "log10_rate_constant_per_s": {"rev-vdW-DF2": [4.6, 6.1, 7.1], "r²SCAN+rVV10": [4.2, 5.8, 6.9], "optB88-vdW": [4.9, 6.4, 7.4], "RPBE": [4.3, 5.9, 7.0], "range": [0.7, 0.6, 0.5], "range_without_RPBE": [0.7, 0.6, 0.5]}}, "from_the_gas": {"about": "Of an ideal gas that is trapped at every collision, and then either leaves or takes this step, on 15 sites a nm². It assumes a free way to where the path begins, which may be a ready hole in the layer, so the real chance may be orders of magnitude lower.", "collisions_per_site_and_s_at_10_Pa": [6600.0, 6000.0, 5500.0], "log10_chance_per_collision_if_the_way_in_is_free": {"rev-vdW-DF2": [0.0, 0.0, 0.0], "r²SCAN+rVV10": [0.0, 0.0, 0.0], "optB88-vdW": [0.0, 0.0, 0.0], "RPBE": [0.0, 0.0, 0.0], "range": [0.0, 0.0, 0.0], "range_without_RPBE": [0.0, 0.0, 0.0]}}}, "in_rev-vdW-DF2": {"apart": {"RuO3*": "Ru to 3 Ru; O to 1 Ru (×3)", "RuO2*": "Ru to 3 Ru; O to 2 Ru; Ru to a spectator's C", "O*": "O to 3 Ru"}, "along_the_path": {"before": {"eV_against_the_top_on_the_structures_mesh": -0.1, "parting_Ru1–O4_Å": 2.02, "bonded": "Ru to 3 Ru; O to 1 Ru; O to 2 Ru; Ru to a spectator's C"}, "top": {"eV_against_the_top_on_the_structures_mesh": 0.0, "parting_Ru1–O4_Å": 2.33, "bonded": "Ru to 3 Ru; O to 1 Ru; O to 3 Ru; Ru to a spectator's C"}, "after": {"eV_against_the_top_on_the_structures_mesh": -0.62, "parting_Ru1–O4_Å": 3.63, "bonded": "Ru to 2 Ru; O to 1 Ru; O to 3 Ru; Ru to a spectator's C"}}, "at_the_top": {"bonds_to_the_slab_Å": {"Ru1–Ru(s)": [2.73, 3.03, 3.1], "O2–Ru(s)": [1.92], "O4–Ru(s)": [2.04, 2.05, 2.3]}, "own_bonds_Å": {"Ru1–O2": 1.87, "Ru1–O3": 1.68, "Ru1–O4": 2.33}, "bader_charge_e": -0.83, "bader_charges_e": {"Ru1": 1.4, "O2": -0.79, "O3": -0.59, "O4": -0.84}, "work_function_eV": {"the_layer_alone": 5.69, "with_it": 5.99}, "wavenumbers_cm-1": "191i 35 101 135 148 218 226 327 480 498 560 910", "to_the_nearest_spectators_Å": ["Ru1–C(l) 1.93", "O4–C(l) 3.21", "O4–C(l) 4.27"], "structure_Å": "Ru1 0.00 0.00 2.42; O2 0.28 -1.77 1.90; O3 0.08 0.57 4.01; O4 -2.11 -0.31 1.49; Ru(s) -1.05 0.50 -0.05; Ru(s) 0.44 -1.88 -0.01; Ru(s) 1.77 0.49 0.01; Ru(s) -3.61 0.48 -0.06; Ru(s) -2.34 -1.77 0.06; C(l) 0.43 1.40 1.17; C(l) -2.34 -3.48 1.02; C(l) -3.68 3.63 1.01"}}, "notes": ["Where a top lies below the reactants or the products, the barrier is only the rise to the higher of those."], "doubts": ["The barrier to getting through the layer from the gas has no estimate here, and may be what limits this step.", "Some of these results are doubtful; see the notes after them."], "notes_on_the_results": {"doubts": ["In rev-vdW-DF2 1 of 5 starts of RuO3* didn't stay as they were. The lowest of those became RuO2* + O*, 0.30 eV below the given state, which may be short-lived."]}, "run_times": ["a search for a fragment's layers with the learned potential PET-MAD (84 atoms): 787 s on 16 vCPUs (AMD EPYC).", "anneals by molecular dynamics, and relaxations with a learned potential, and not DFT (68 atoms): 75 s on one shared H100.", "relaxations with a learned potential, and not DFT (68 atoms): 1 s on one shared H100.", "rev-vdW-DF2 relaxation of a slab in our DFT code, 5 runs (68 atoms): 25 to 117 s each on 16 vCPUs (AMD EPYC, Intel Xeon).", "rev-vdW-DF2 single point on a slab in our DFT code, with a search for lower electronic states, 3 runs (68 to 72 atoms): 25 to 889 s each on 16 vCPUs (AMD EPYC, Intel Xeon).", "a search for a fragment's poses with the learned potential PET-MAD (68 atoms): 134 s on 16 vCPUs (AMD EPYC).", "a search for a step's saddles with the learned potential PET-MAD, 2 runs (68 to 72 atoms): 479 to 539 s each on 16 vCPUs (AMD EPYC).", "a search for a fragment's poses among spectators with the learned potential PET-MAD (72 atoms): 122 s on 16 vCPUs (AMD EPYC).", "rev-vdW-DF2 search for a saddle and its ends in our DFT code, with the learned potential PET-MAD choosing the steps (72 atoms): 945 s on 16 vCPUs (Intel Xeon).", "r²SCAN+rVV10 single point on a slab in our DFT code, with a search for lower electronic states, 2 runs (68 to 72 atoms): 135 to 847 s each on 16 vCPUs (AMD EPYC, Intel Xeon).", "optB88-vdW single point on a slab in our DFT code, with a search for lower electronic states, 2 runs (68 to 72 atoms): 33 to 47 s each on 16 vCPUs (AMD EPYC).", "RPBE single point on a slab in our DFT code, with a search for lower electronic states, 2 runs (68 to 72 atoms): 31 to 99 s each on 16 vCPUs (AMD EPYC, Intel Xeon).", "rev-vdW-DF2 force constants of an adsorbate by finite differences in our DFT code (72 atoms): 409 s on 16 vCPUs (Intel Xeon)."]}